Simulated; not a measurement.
{"formula": "NiHfON", "space_group": "P2_1/m", "property": "relaxed structure and formation energy", "method": {"name": "r²SCAN", "program": "dft", "known_error": "On magnetic metals in our tests, it missed measured formation enthalpies by 0.08 eV per atom and volumes by 2% on average. Its competing phases and elements may have used one too. Put on one zero, their energies agreed within 0.13 meV per atom in nine of ten, but about one magnetic run in fifty ended in another state."}, "notes": ["A learned potential took the relaxation's first steps, and DFT finished it. No distortion of lower symmetry was looked for, except any that an order of spins or orbitals brings, so the crystal may be unstable against one.", "The values with spin–orbit coupling rest on a further run, with no atom moved and the spins started along c. All the others leave it out.", "The hull is built from a list of measured and predicted phases of these elements, in the same method. Most of those were relaxed by a learned potential and then loosely by DFT, which in a few left the potential's cell as it was.", "In our tests the cohesive energies of 22 transition metals missed by 0.4 eV per atom on average, and a compound carries its elements' errors in proportion.", "The states at the Fermi level are averaged over about 0.1 eV.", "Our list of phases has no other structure of this formula, so none was compared."], "caution": "Some of these results are doubtful; see the notes after them.", "structure": {"cell": {"a": 3.13, "b": 3.428, "c": 7.808, "beta": 90.44}, "sites": [["Ni", "2e", 0.2473, 0.25, 0.0634], ["Hf", "2e", 0.7545, 0.25, 0.6668], ["O", "2e", 0.2504, 0.25, 0.4885], ["N", "2e", 0.7482, 0.25, 0.2065]], "relaxed_in": "r²SCAN", "before_relaxation": {"source": "a calculated one from the Open Quantum Materials Database", "space_group": "P4/nmm", "origin_choice": 2, "cell": {"a": 3.351, "c": 7.241}, "sites": [["Ni", "2a", 0.75, 0.25, 0], ["Hf", "2c", 0.25, 0.25, 0.3222], ["O", "2b", 0.75, 0.25, 0.5], ["N", "2c", 0.25, 0.25, 0.8105]]}}, "values": {"formation_energy_eV_per_atom": -1.489, "energy_above_hull_meV_per_atom": 504, "cohesive_energy_eV_per_atom": 6.15, "band_gap_eV": 0.0, "states_at_fermi_level_per_eV_per_atom": 0.25, "unenhanced_sommerfeld_coefficient_mJ_per_K2_per_mol_of_atoms": 0.58, "density_g_per_cm3": 10.59, "volume_Å3_per_atom": 10.47, "magnetic_order": "antiferromagnetic", "kind_of_order_is_decided_in_this_method": true, "net_moment_μB_per_formula_unit": 0.0, "formation_energy_with_spin_orbit_eV_per_atom": -1.486, "band_gap_with_spin_orbit_eV": 0.0, "states_at_fermi_level_with_spin_orbit_per_eV_per_atom": 0.24, "dimensions_of_bonding": 3, "is_polar": false, "nearest_neighbours_Å": {"Ni–N": 1.92, "Hf–O": 2.09}, "neighbours": {"Ni": "4 N (1 at 1.92, 1 at 1.93 and 2 at 2.72 Å, the nearest two 109° apart), 4 Ni (2 at 2.51 and 2 at 2.54 Å) and 2 Hf at 2.72 Å", "Hf": "4 O (1 at 2.09 and 3 at 2.10 Å), 4 N (2 at 2.51 and 2 at 2.53 Å) and 2 Ni at 2.72 Å", "O": "4 Hf (1 at 2.09 and 3 at 2.10 Å)", "N": "4 Ni (1 at 1.92, 1 at 1.93 and 2 at 2.72 Å, the nearest two 109° apart) and 4 Hf (2 at 2.51 and 2 at 2.53 Å)"}, "shortest_distances_of_other_pairs_Å": {"Hf–Hf": 3.13}, "lowest_mixture_of_other_formulas": [{"formula": "Hf3O3N2", "space_group": "Cmc2_1", "share_of_atoms": 0.667, "formation_energy_eV_per_atom": -2.988, "structure_is_from": "our own calculations"}, {"formula": "Ni", "share_of_atoms": 0.25}, {"formula": "N2", "space_group": "Pa-3", "share_of_atoms": 0.083, "formation_energy_eV_per_atom": -0.016, "structure_is_from": "the Materials Project"}], "energy_above_that_mixture_meV_per_atom": 504}, "notes_on_the_results": {"notes": ["The crystal's structure is within 0.1 Å of space group Pmmn.", "The crystal's relaxation began in space group P4/nmm with 8 atoms in the primitive cell, and didn't keep that symmetry.", "Through its 4 N, Ni shares edges with 4 Ni and 4 Hf, and corners with 4 Ni (Ni–N–Ni 78 to 109°) and 8 Hf. Through its 4 O and 4 N, Hf shares faces with 4 Hf, edges with 4 Ni and 4 Hf, and corners with 8 Ni and 4 Hf.", "The formation energy is relative to ferromagnetic fcc Ni, hcp Hf, O₂ molecules and N₂ molecules.", "DFT often gives a metal weak moments that the real one lacks, so this one's may not be real.", "Against the structure on which the magnetic orders were first compared, the lowest one's relaxation strains the crystal by up to 4.8% and shifts atoms by up to 0.50 Å.", "It has no gap, as the valence and conduction bands overlap, by at least 0.38 eV.", "With spin–orbit coupling it has no gap, as the valence and conduction bands overlap by at least 0.47 eV. Without it there is none, as they overlap by at least 0.38 eV. The two overlaps come from different k-points, so a change in them needn't all be the coupling's."]}, "run_times": {"relaxation_and_ground_state": ["The learned potential PET-OMat, first guess at the structure, which DFT may not use (8 atoms): 14 s on 4 vCPUs (AMD EPYC).", "r²SCAN single point, 11 runs: from 8 s (8 atoms, 100 k-points, spin-polarised) to 33 s (16 atoms, 288 k-points, spin-polarised, light settings) on 4 vCPUs (AMD EPYC), summing to 3.6 min.", "r²SCAN single point, 12 runs (spin-polarised): from 13 s (16 atoms, 576 k-points) to 57 s (32 atoms, 280 k-points) on 16 vCPUs (AMD EPYC), summing to 5.0 min.", "r²SCAN relaxation, 10 runs (spin-polarised): from 9 s (8 atoms, 486 k-points, 3 steps) to 75 s (16 atoms, 280 k-points, 16 steps) on 16 vCPUs (AMD EPYC), summing to 5.5 min.", "r²SCAN single point, 4 runs (spin-polarised, light settings): from 47 s (16 atoms, 288 k-points) to 6.1 min (8 atoms, 576 k-points) on 4 vCPUs (AMD EPYC), summing to 8.8 min.", "r²SCAN single point, 4 runs (16 atoms, 288 k-points, spin-polarised, light settings): 15 to 25 s each on 16 vCPUs (AMD EPYC), summing to 77 s.", "r²SCAN single point with band energies, 2 runs (16 atoms, 540 k-points, spin-polarised): 35 s (bands at 37 k-points) and 69 s (bands at 388 k-points) on 16 vCPUs (AMD EPYC).", "r²SCAN single point with density of states (16 atoms, 120 k-points, 960-point k-mesh for the density of states, spin-polarised): 34 s on 16 vCPUs (AMD EPYC).", "r²SCAN+SOC single point with density of states (16 atoms, 120 k-points, 960-point k-mesh for the density of states): 11 min on 16 vCPUs (AMD EPYC).", "r²SCAN+SOC single point with band energies (16 atoms, 120 k-points, bands at 15 k-points): 4.2 min on 16 vCPUs (Intel Xeon).", "Together these used 8.6 vCPU-hours."]}}